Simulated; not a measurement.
{"formula": "Rh3CuIn4", "space_group": "I4/mmm", "property": "Bader charges", "method": {"name": "r²SCAN, with Bader's analysis of the density", "program": "our DFT code", "known_error": "In our tests on over 100 crystals, our DFT code's and VASP's mean charges of an element differed by 0.01 e in the median, and by about 0.3 e at most, in perchlorates, where our DFT code's match a calculation with all the electrons."}, "notes": ["Sites are numbered by element in the order of the structure's list, and are given only where an element's atoms differ by 0.05 e or more.", "A Bader charge is not an oxidation state: in a salt it's usually smaller, and in an alloy it also counts how the atoms share the space.", "Our own script averages the atoms' charges, and gives any maximum of the density on a bond between two like atoms of a non-metal or metalloid to those atoms.", "Electrons between the atoms, as in an electride, count as an atom's unless the density has a maximum there."], "values": {"mean_charges_e": {"Rh": -0.74, "Cu": -0.11, "In": 0.58}, "charges_of_unlike_sites_e": {"Rh1": -0.81, "Rh2": -0.71}, "mean_basin_volumes_Å3": {"Rh": 18.4, "Cu": 14.0, "In": 15.8}}, "structure": {"cell": {"a": 4.398, "c": 13.67}, "sites": [["Rh", "2a", 0, 0, 0], ["Rh", "4e", 0, 0, 0.2459], ["Cu", "2b", 0, 0, 0.5], ["In", "8g", 0, 0.5, 0.1258]], "relaxed_in": "r²SCAN", "starting_structure": "a calculated one from the Alexandria database"}, "ground_state": {"method": "r²SCAN", "program": "our DFT code", "energy_above_hull_meV_per_atom": 77, "magnetic_order": "none"}, "run_times": {"this_property": ["Our DFT code, r²SCAN single point with Bader charges (8 atoms, 800 k-points): 20 s on 4 vCPUs (AMD EPYC)."]}}